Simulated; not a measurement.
{"compound": "Ti(O2CtBu)3(OtBu)", "formula": "C19H36O7Ti", "g_per_mol": 424.4, "ligands_with_charges_guessed_from_their_bond_lengths": {"O2CtBu": "CC(C)(C)C(=O)[O-], bound by 2 O", "OtBu": "CC(C)(C)[O-], bound by 1 O"}, "crystal": "The start is a measured structure (at 173 K, Boyle et al., 2014, doi:10.1021/ic501904m; COD 4341693). As it's used here, it's in P2_1 and is made of molecules, with 2 C19H36O7Ti in a primitive cell.", "method": "Plane-wave PAW DFT in VASP 6.6.1, at 520 eV, without spin–orbit coupling. rev-vdW-DF2 relaxed the crystal, with its cell and in its starting symmetry unless a mode at Γ proved clearly unstable, and the free molecule. r²SCAN-D4, r²SCAN+rVV10 and, in all but the dearest crystals, PBE0-D4 are single points on those structures. The compound is taken to stay this crystal and to evaporate whole: melting, other crystal forms, the loss of a ligand and decomposition weren't calculated, so a value doesn't show that it can be sublimed. Each molecule is in a cube that keeps it over 9 Å from its images, with a dipole correction. The crystal's k-mesh is 2×2×1 for its energies, in a primitive cell of 8.1×9.2×15.6 Å, and repeats over at least 10.5 Å for its relaxation. PBE0's exact exchange is cut off at 7 Å in both phases. No larger or smaller molecule was tried in the vapour. Its vibrations weren't calculated, so it has no vapour pressure, and the crystal's stability is untested.", "known_errors": ["In a check against measurements, rev-vdW-DF2 met our marks for enthalpies and temperatures, but missed our mark for changes between like compounds. They're mostly halides, carbonyls, cyclopentadienyls and β-diketonates, with no amide or alkoxide. Some vibrations, single points and gases' shapes were redone after its first scores.", "On 69 measured crystals the enthalpy's mean error was 13% in rev-vdW-DF2, 13% in r²SCAN-D4, 19% in r²SCAN+rVV10 and 11% in PBE0-D4, with biases of +8%, +3%, +17% and +3%. Part of that is the measurements', as two of one compound differ by 13% on average, in the 39 that have several. In rev-vdW-DF2 the change between 92 like pairs was off by 14 kJ/mol (81% of its mean size), with the right sign in 40 of the 53 changes of 10 kJ/mol or more.", "On 29, the kelvins at which a measured pressure is reached were off by 8%, 12%, 8% and 12%, in that order of methods, and the pressures by a mean 1.0, 1.6, 1.0 and 1.7 powers of ten. For the 16 metal-organics, hypothetical packings included, log10 of the calculated pressure over the measured one averaged +1.2, +1.9, +0.1 and +2.4, and 9 M(acac)3's entropies of sublimation were 12 to 20% too high, which r²SCAN+rVV10's high enthalpies offset.", "Hypothetical packings were off by 24% in 25 enthalpies and 15% in 6 temperatures, in rev-vdW-DF2. The worst temperature, ZrBr4's, was off by -44%.", "A second DFT program, our DFT code, repeated 44 early crystals' static energies on the same structures. It differed by a mean 1.5% in r²SCAN+rVV10, but was always lower in rev-vdW-DF2: by 4 to 7% for compounds with carbon, and by up to 18% for halides.", "In small crystals, 680 eV (six tested) or finer grids (five) moved the static energies by 0.6% at most. Another 3 Å on the least vacuum and the mesh's least repeat (eleven) moved them by up to 0.3%, or 2% in SbI3. A larger cell for the vibrations moved six crystals' entropies by up to 1.6%, and their lowest optical modes by up to 7%, but in 39 whose first cell had forces of over 0.04 eV/Å it moved the entropy by up to 6%, and in 17 of those a low mode by 10 to 58%. ", "For a random 30 early molecules of over 35 atoms, a longer search of the gas's shapes, from another seed, gained at most 0.6 kJ/mol (0.3% of the static energy). "], "spin": {"net_unpaired_electrons": "0", "about": "No other spin of the crystal's own molecule was calculated."}, "sublimation": [{"change": "Ti(O2CtBu)3(OtBu), crystal → Ti(O2CtBu)3(OtBu), gas", "static_energy_kJ_per_mol": {"rev-vdW-DF2": 137.6, "r²SCAN-D4": 119.4, "r²SCAN+rVV10": 139.5, "PBE0-D4": 116.2, "range": "23.3 kJ/mol, 18% of their mean size"}, "enthalpy_at_298_K_kJ_per_mol_guessed_as_2RT_less": {"rev-vdW-DF2": 132.6, "r²SCAN-D4": 114.5, "r²SCAN+rVV10": 134.5, "PBE0-D4": 111.2, "range": "23.3 kJ/mol, 19% of their mean size"}}], "parts_of_the_first_static_energy_kJ_per_mol": {"parting_the_rigid_molecules_in_rev-vdW-DF2": 140.4, "their_relaxing_in_the_gas_in_rev-vdW-DF2": -2.8, "the_D4_term_of_r²SCAN-D4": 80.0, "the_D4_term_of_PBE0-D4": 125.6}, "in_rev-vdW-DF2": {"mean_bonds_Å": {"measured": {"Ti–O": 2.035}, "relaxed_crystal": {"Ti–O": 2.062}, "gas": {"Ti–O": 2.06}}, "crystal": {"density_g_per_cm3": 1.213, "short_contacts_between_molecules_Å": {"H···H": 2.14, "C···H": 2.74, "O···C": 3.22}, "space_group": "P2_1", "hall_symbol": "P 2yb", "cell_Å_and_degrees": [8.105, 9.219, 15.556, 90.0, 91.075, 90.0], "fractional_sites": "Ti 0.3677 0.6387 0.2466; O 0.5650 0.7201 0.2501; O 0.4604 0.4247 0.2492; O 0.1949 0.4690 0.2429; O 0.2341 0.7731 0.3273; O 0.3705 0.5901 0.3817; O 0.2383 0.7702 0.1594; O 0.3831 0.5884 0.1127; C 0.7930 0.6715 0.1585; C 0.8017 0.6038 0.3157; C 0.8057 0.8674 0.2719; C 0.4350 0.1244 0.2442; C 0.1557 0.1750 0.1764; C 0.1924 0.1847 0.3369; C 0.2535 0.6329 0.5491; C 0.0837 0.8376 0.4866; C 0.3921 0.8655 0.5053; C 0.1131 0.8489 0.9971; C 0.2320 0.6115 0.9457; C 0.4186 0.8253 0.9749; C 0.7434 0.7156 0.2491; C 0.2763 0.2138 0.2504; C 0.2500 0.7584 0.4846; C 0.2609 0.7455 0.0026; C 0.3127 0.3748 0.2467; C 0.2834 0.7031 0.3950; C 0.2930 0.6984 0.0946; H 0.9285 0.6648 0.1555; H 0.7484 0.7521 0.1111; H 0.7394 0.5654 0.1417; H 0.9375 0.5988 0.3170; H 0.7582 0.6339 0.3800; H 0.7528 0.4957 0.2991; H 0.9416 0.8688 0.2718; H 0.7640 0.8986 0.3363; H 0.7584 0.9473 0.2250; H 0.4053 0.0083 0.2496; H 0.5237 0.1532 0.2959; H 0.4952 0.1425 0.1823; H 0.1271 0.0582 0.1792; H 0.2100 0.1986 0.1134; H 0.0407 0.2374 0.1814; H 0.1645 0.0681 0.3412; H 0.2738 0.2150 0.3917; H 0.0769 0.2467 0.3414; H 0.1592 0.5511 0.5326; H 0.2281 0.6750 0.6138; H 0.3744 0.5789 0.5510; H 0.9801 0.7624 0.4744; H 0.0774 0.9239 0.4379; H 0.0676 0.8869 0.5504; H 0.5134 0.8131 0.4980; H 0.3841 0.9037 0.5721; H 0.3858 0.9603 0.4623; H 0.9992 0.7957 0.0184; H 0.1346 0.9452 0.0376; H 0.0935 0.8849 0.9302; H 0.1204 0.5524 0.9645; H 0.2156 0.6463 0.8783; H 0.3372 0.5365 0.9498; H 0.5282 0.7552 0.9822; H 0.4070 0.8580 0.9069; H 0.4386 0.9243 0.0133"}, "gas": {"Ti(O2CtBu)3(OtBu)": {"search": "The learned potential OrbMol-v2 relaxed 40 shaken starts, with any groups turned, and no other isomer tried. DFT relaxed the shape that it has in the crystal's start, and the potential's lowest. They ended within 0.3 kJ/mol.", "ligand_atoms_at_bonding_distance": "Ti has 7 O", "dipole_D": 1.0, "structure_Å": "Ti 0.023 -0.030 0.296; O 1.049 -1.270 1.032; O 0.506 -0.594 -1.685; O -0.869 1.054 -1.247; O -1.665 -0.062 1.501; O -1.527 -1.439 -0.184; O 0.351 1.615 1.515; O 1.694 1.241 -0.162; C 3.203 -1.874 0.170; C 1.259 -3.491 0.157; C 2.314 -2.800 2.350; C 0.366 -0.403 -4.435; C -0.023 2.034 -3.893; C -1.964 0.419 -3.906; C -4.289 -2.067 -0.031; C -4.329 -0.678 2.083; C -3.141 -2.905 2.054; C 1.437 4.119 2.123; C 2.812 3.842 0.018; C 3.411 2.546 2.099; C 1.967 -2.372 0.923; C -0.461 0.584 -3.606; C -3.512 -1.652 1.227; C 2.253 3.144 1.267; C -0.261 0.331 -2.125; C -2.196 -1.018 0.821; C 1.394 1.968 0.845; H 3.939 -2.687 0.076; H 3.669 -1.038 0.712; H 2.923 -1.525 -0.834; H 1.925 -4.363 0.062; H 0.347 -3.802 0.689; H 0.975 -3.146 -0.847; H 3.018 -3.646 2.333; H 1.405 -3.110 2.888; H 2.779 -1.967 2.897; H 0.209 -0.205 -5.506; H 0.073 -1.442 -4.225; H 1.439 -0.305 -4.215; H -0.177 2.259 -4.960; H 1.044 2.176 -3.659; H -0.608 2.745 -3.293; H -2.148 0.618 -4.973; H -2.300 -0.605 -3.682; H -2.562 1.120 -3.307; H -4.549 -1.188 -0.641; H -5.223 -2.570 0.263; H -3.698 -2.753 -0.653; H -4.580 0.232 1.517; H -3.774 -0.374 2.981; H -5.268 -1.162 2.395; H -2.548 -3.611 1.453; H -4.063 -3.412 2.379; H -2.563 -2.630 2.949; H 0.592 4.535 1.553; H 1.030 3.623 3.015; H 2.081 4.952 2.445; H 2.001 4.261 -0.596; H 3.475 4.667 0.323; H 3.385 3.140 -0.604; H 4.002 1.839 1.498; H 4.075 3.358 2.435; H 3.028 2.021 2.988"}}}, "run_times": ["r²SCAN single point on a molecule, to choose its spin, in VASP (63 atoms): 99 s on 16 vCPUs (Intel Xeon).", "rev-vdW-DF2 relaxation of a crystal and its cell in VASP (126 atoms): 2,306 s on 16 vCPUs (AMD EPYC).", "single points on a crystal, up to r²SCAN+rVV10, in VASP (126 atoms): 340 s on 16 vCPUs (Intel Xeon).", "single points on a crystal, up to PBE0, in VASP (126 atoms): 1,259 s on 16 vCPUs (Intel Xeon).", "rev-vdW-DF2 single point on a molecule in its crystal's shape, in VASP (63 atoms): 256 s on 16 vCPUs (AMD EPYC).", "a search of a molecule's shapes, with the learned potential OrbMol-v2 (63 atoms): 279 s on 8 vCPUs (Intel Xeon).", "rev-vdW-DF2 relaxation of a molecule in VASP, 2 runs (63 atoms): 2,470 to 3,724 s each on 16 vCPUs (AMD EPYC).", "single points on a molecule, up to r²SCAN+rVV10, in VASP (63 atoms): 876 s on 16 vCPUs (AMD EPYC).", "single points on a molecule, up to PBE0, in VASP (63 atoms): 1,454 s on 16 vCPUs (Intel Xeon)."]}